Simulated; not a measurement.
{"series": "X• + HF → X–F + H (X is the site's own atom), at the dangling bond that H121 leaves in a stack of SiO₂ on Si(110), and in stacks of the same bonding, by the channel's share of Ge", "what_changes": "the channel's share of Ge", "about": "These values are gathered from the members' own records, and the series may have further members that aren't given here. A pair of members is compared in the methods that have both. The methods disagree on it if two put it in opposite orders, each by more than any stated margin, and it's otherwise too close to tell if one is within that margin. Signs are counted likewise. A percentage is null where the mean size is within the margin. Agreement between methods doesn't show that they're right.", "quantities": [{"quantity": "the barrier from the start, in eV", "methods_and_checks": ["Plane-wave PAW DFT, with waves that fade out about a cutoff of 510 eV and end at 561, the one k-point (¼, ¼, ¼) and 0.01 eV of Gaussian smearing. A learned potential proposed each route, and r²SCAN and HSE06 each relaxed its ends and its elastic band, unless a member's note says otherwise. The other hybrids are single points on HSE06's path, and the other functionals on r²SCAN's. Each member has its own lowest route, so the partner atoms can differ, as well as what the series changes. A route has a start and an end. Each is this route's own local minimum, with the reactants or the products side by side, and their lowest form can lie well under it. A site alone was relaxed once from the clean stack's structure, with no search for lower forms. Against 10 measured activation energies of H₂'s reaction with dangling bonds and of the H's loss, with zero-point terms, HSE06 was 0.35 eV off on average (16% of their size). That missed our marks, but beat predicting no change between like cases. The others' mean misses were: HISS 0.36 eV (17%), r²SCAN 0.39 eV (18%). At the Si and Ge of a channel, its barriers counted from H₂ in the gas were on average 0.33 eV too low (21%), and its energies to free an H atom 0.48 eV too high (18%). Some of the measured barriers count from H₂ dissolved in the oxide, which could move that first error by 0.1 eV (6%) either way. Those are all in Si, SiGe, SiC or SiO₂, and no other material's, passivant's or step's energy was checked."], "members": [{"member": "0%: a dangling bond on Si, backed by three Si (a centre of the Pb family), with Si", "note": "In HSE06 and r²SCAN the H that is given off ends bonded to Si99, and not as a free atom.", "HSE06": 1.06, "HISS": 1.2, "LC-ωPBE": 1.21, "r²SCAN": 1.03, "r²SCAN+rVV10": 1.03, "RPBE": 0.92}, {"member": "25%: a dangling bond on Si, backed by three Si (a centre of the Pb family), with Si₀.₇₅Ge₀.₂₅", "note": "In HSE06 and r²SCAN the H that is given off ends bonded to Si99, and not as a free atom.", "HSE06": 1.06, "HISS": 1.19, "LC-ωPBE": 1.21, "r²SCAN": 1.03, "r²SCAN+rVV10": 1.03, "RPBE": 0.91}], "agreement": {"margin": 0.05, "all methods": {"on_each_member's_sign": {"agree": 2, "disagree": 0}, "on_each_pair's_order": {"agree": 0, "disagree": 0, "too_close_to_tell": 1}}, "HISS against HSE06": {"on_each_member's_sign": {"agree": 2, "disagree": 0}, "on_each_pair's_order": {"agree": 0, "disagree": 0, "too_close_to_tell": 1}, "mean_difference": 0.135, "mean_absolute_difference_as_percent_of_the_mean_size": 12.7, "mean_absolute_difference_in_changes_between_members_as_percent_of_their_mean_size": null}, "LC-ωPBE against HSE06": {"on_each_member's_sign": {"agree": 2, "disagree": 0}, "on_each_pair's_order": {"agree": 0, "disagree": 0, "too_close_to_tell": 1}, "mean_difference": 0.15, "mean_absolute_difference_as_percent_of_the_mean_size": 14.2, "mean_absolute_difference_in_changes_between_members_as_percent_of_their_mean_size": null}, "r²SCAN against HSE06": {"on_each_member's_sign": {"agree": 2, "disagree": 0}, "on_each_pair's_order": {"agree": 0, "disagree": 0, "too_close_to_tell": 1}, "mean_difference": -0.03, "mean_absolute_difference_as_percent_of_the_mean_size": 2.8, "mean_absolute_difference_in_changes_between_members_as_percent_of_their_mean_size": null}, "r²SCAN+rVV10 against HSE06": {"on_each_member's_sign": {"agree": 2, "disagree": 0}, "on_each_pair's_order": {"agree": 0, "disagree": 0, "too_close_to_tell": 1}, "mean_difference": -0.03, "mean_absolute_difference_as_percent_of_the_mean_size": 2.8, "mean_absolute_difference_in_changes_between_members_as_percent_of_their_mean_size": null}, "RPBE against HSE06": {"on_each_member's_sign": {"agree": 2, "disagree": 0}, "on_each_pair's_order": {"agree": 0, "disagree": 0, "too_close_to_tell": 1}, "mean_difference": -0.145, "mean_absolute_difference_as_percent_of_the_mean_size": 13.7, "mean_absolute_difference_in_changes_between_members_as_percent_of_their_mean_size": null}}}, {"quantity": "the reverse barrier, in eV", "methods_and_checks": ["Plane-wave PAW DFT, with waves that fade out about a cutoff of 510 eV and end at 561, the one k-point (¼, ¼, ¼) and 0.01 eV of Gaussian smearing. A learned potential proposed each route, and r²SCAN and HSE06 each relaxed its ends and its elastic band, unless a member's note says otherwise. The other hybrids are single points on HSE06's path, and the other functionals on r²SCAN's. Each member has its own lowest route, so the partner atoms can differ, as well as what the series changes. A route has a start and an end. Each is this route's own local minimum, with the reactants or the products side by side, and their lowest form can lie well under it. A site alone was relaxed once from the clean stack's structure, with no search for lower forms. Against 10 measured activation energies of H₂'s reaction with dangling bonds and of the H's loss, with zero-point terms, HSE06 was 0.35 eV off on average (16% of their size). That missed our marks, but beat predicting no change between like cases. The others' mean misses were: HISS 0.36 eV (17%), r²SCAN 0.39 eV (18%). At the Si and Ge of a channel, its barriers counted from H₂ in the gas were on average 0.33 eV too low (21%), and its energies to free an H atom 0.48 eV too high (18%). Some of the measured barriers count from H₂ dissolved in the oxide, which could move that first error by 0.1 eV (6%) either way. Those are all in Si, SiGe, SiC or SiO₂, and no other material's, passivant's or step's energy was checked."], "members": [{"member": "0%: a dangling bond on Si, backed by three Si (a centre of the Pb family), with Si", "note": "In HSE06 and r²SCAN the H that is given off ends bonded to Si99, and not as a free atom.", "HSE06": 1.19, "HISS": 1.29, "LC-ωPBE": 1.29, "r²SCAN": 1.23, "r²SCAN+rVV10": 1.2, "RPBE": 1.14}, {"member": "25%: a dangling bond on Si, backed by three Si (a centre of the Pb family), with Si₀.₇₅Ge₀.₂₅", "note": "In HSE06 and r²SCAN the H that is given off ends bonded to Si99, and not as a free atom.", "HSE06": 1.15, "HISS": 1.25, "LC-ωPBE": 1.26, "r²SCAN": 1.2, "r²SCAN+rVV10": 1.17, "RPBE": 1.1}], "agreement": {"margin": 0.05, "all methods": {"on_each_member's_sign": {"agree": 2, "disagree": 0}, "on_each_pair's_order": {"agree": 0, "disagree": 0, "too_close_to_tell": 1}}, "HISS against HSE06": {"on_each_member's_sign": {"agree": 2, "disagree": 0}, "on_each_pair's_order": {"agree": 0, "disagree": 0, "too_close_to_tell": 1}, "mean_difference": 0.1, "mean_absolute_difference_as_percent_of_the_mean_size": 8.5, "mean_absolute_difference_in_changes_between_members_as_percent_of_their_mean_size": null}, "LC-ωPBE against HSE06": {"on_each_member's_sign": {"agree": 2, "disagree": 0}, "on_each_pair's_order": {"agree": 0, "disagree": 0, "too_close_to_tell": 1}, "mean_difference": 0.105, "mean_absolute_difference_as_percent_of_the_mean_size": 9.0, "mean_absolute_difference_in_changes_between_members_as_percent_of_their_mean_size": null}, "r²SCAN against HSE06": {"on_each_member's_sign": {"agree": 2, "disagree": 0}, "on_each_pair's_order": {"agree": 0, "disagree": 0, "too_close_to_tell": 1}, "mean_difference": 0.045, "mean_absolute_difference_as_percent_of_the_mean_size": 3.8, "mean_absolute_difference_in_changes_between_members_as_percent_of_their_mean_size": null}, "r²SCAN+rVV10 against HSE06": {"on_each_member's_sign": {"agree": 2, "disagree": 0}, "on_each_pair's_order": {"agree": 0, "disagree": 0, "too_close_to_tell": 1}, "mean_difference": 0.015, "mean_absolute_difference_as_percent_of_the_mean_size": 1.3, "mean_absolute_difference_in_changes_between_members_as_percent_of_their_mean_size": null}, "RPBE against HSE06": {"on_each_member's_sign": {"agree": 2, "disagree": 0}, "on_each_pair's_order": {"agree": 0, "disagree": 0, "too_close_to_tell": 1}, "mean_difference": -0.05, "mean_absolute_difference_as_percent_of_the_mean_size": 4.3, "mean_absolute_difference_in_changes_between_members_as_percent_of_their_mean_size": null}}}, {"quantity": "the reaction energy, in eV", "methods_and_checks": ["Plane-wave PAW DFT, with waves that fade out about a cutoff of 510 eV and end at 561, the one k-point (¼, ¼, ¼) and 0.01 eV of Gaussian smearing. A learned potential proposed each route, and r²SCAN and HSE06 each relaxed its ends and its elastic band, unless a member's note says otherwise. The other hybrids are single points on HSE06's path, and the other functionals on r²SCAN's. Each member has its own lowest route, so the partner atoms can differ, as well as what the series changes. A route has a start and an end. Each is this route's own local minimum, with the reactants or the products side by side, and their lowest form can lie well under it. A site alone was relaxed once from the clean stack's structure, with no search for lower forms. Against 10 measured activation energies of H₂'s reaction with dangling bonds and of the H's loss, with zero-point terms, HSE06 was 0.35 eV off on average (16% of their size). That missed our marks, but beat predicting no change between like cases. The others' mean misses were: HISS 0.36 eV (17%), r²SCAN 0.39 eV (18%). At the Si and Ge of a channel, its barriers counted from H₂ in the gas were on average 0.33 eV too low (21%), and its energies to free an H atom 0.48 eV too high (18%). Some of the measured barriers count from H₂ dissolved in the oxide, which could move that first error by 0.1 eV (6%) either way. Those are all in Si, SiGe, SiC or SiO₂, and no other material's, passivant's or step's energy was checked."], "members": [{"member": "0%: a dangling bond on Si, backed by three Si (a centre of the Pb family), with Si", "note": "In HSE06 and r²SCAN the H that is given off ends bonded to Si99, and not as a free atom.", "HSE06": -0.13, "HISS": -0.09, "LC-ωPBE": -0.08, "r²SCAN": -0.2, "r²SCAN+rVV10": -0.17, "RPBE": -0.22}, {"member": "25%: a dangling bond on Si, backed by three Si (a centre of the Pb family), with Si₀.₇₅Ge₀.₂₅", "note": "In HSE06 and r²SCAN the H that is given off ends bonded to Si99, and not as a free atom.", "HSE06": -0.09, "HISS": -0.06, "LC-ωPBE": -0.04, "r²SCAN": -0.17, "r²SCAN+rVV10": -0.14, "RPBE": -0.19}], "agreement": {"margin": 0.05, "all methods": {"on_each_member's_sign": {"agree": 1, "disagree": 0, "too_close_to_tell": 1}, "on_each_pair's_order": {"agree": 0, "disagree": 0, "too_close_to_tell": 1}}, "HISS against HSE06": {"on_each_member's_sign": {"agree": 2, "disagree": 0}, "on_each_pair's_order": {"agree": 0, "disagree": 0, "too_close_to_tell": 1}, "mean_difference": 0.035, "mean_absolute_difference_as_percent_of_the_mean_size": 31.8, "mean_absolute_difference_in_changes_between_members_as_percent_of_their_mean_size": null}, "LC-ωPBE against HSE06": {"on_each_member's_sign": {"agree": 1, "disagree": 0, "too_close_to_tell": 1}, "on_each_pair's_order": {"agree": 0, "disagree": 0, "too_close_to_tell": 1}, "mean_difference": 0.05, "mean_absolute_difference_as_percent_of_the_mean_size": 45.5, "mean_absolute_difference_in_changes_between_members_as_percent_of_their_mean_size": null}, "r²SCAN against HSE06": {"on_each_member's_sign": {"agree": 2, "disagree": 0}, "on_each_pair's_order": {"agree": 0, "disagree": 0, "too_close_to_tell": 1}, "mean_difference": -0.075, "mean_absolute_difference_as_percent_of_the_mean_size": 68.2, "mean_absolute_difference_in_changes_between_members_as_percent_of_their_mean_size": null}, "r²SCAN+rVV10 against HSE06": {"on_each_member's_sign": {"agree": 2, "disagree": 0}, "on_each_pair's_order": {"agree": 0, "disagree": 0, "too_close_to_tell": 1}, "mean_difference": -0.045, "mean_absolute_difference_as_percent_of_the_mean_size": 40.9, "mean_absolute_difference_in_changes_between_members_as_percent_of_their_mean_size": null}, "RPBE against HSE06": {"on_each_member's_sign": {"agree": 2, "disagree": 0}, "on_each_pair's_order": {"agree": 0, "disagree": 0, "too_close_to_tell": 1}, "mean_difference": -0.095, "mean_absolute_difference_as_percent_of_the_mean_size": 86.4, "mean_absolute_difference_in_changes_between_members_as_percent_of_their_mean_size": null}}}, {"quantity": "the top's height over the separated reactants, with the site neutral, any molecule in the gas and any carrier at the band edge of the material that each member names, in eV", "methods_and_checks": ["Plane-wave PAW DFT, with waves that fade out about a cutoff of 510 eV and end at 561, the one k-point (¼, ¼, ¼) and 0.01 eV of Gaussian smearing. A learned potential proposed each route, and r²SCAN and HSE06 each relaxed its ends and its elastic band, unless a member's note says otherwise. The other hybrids are single points on HSE06's path, and the other functionals on r²SCAN's. Each member has its own lowest route, so the partner atoms can differ, as well as what the series changes. A route has a start and an end. Each is this route's own local minimum, with the reactants or the products side by side, and their lowest form can lie well under it. A site alone was relaxed once from the clean stack's structure, with no search for lower forms. Against 10 measured activation energies of H₂'s reaction with dangling bonds and of the H's loss, with zero-point terms, HSE06 was 0.35 eV off on average (16% of their size). That missed our marks, but beat predicting no change between like cases. The others' mean misses were: HISS 0.36 eV (17%), r²SCAN 0.39 eV (18%). At the Si and Ge of a channel, its barriers counted from H₂ in the gas were on average 0.33 eV too low (21%), and its energies to free an H atom 0.48 eV too high (18%). Some of the measured barriers count from H₂ dissolved in the oxide, which could move that first error by 0.1 eV (6%) either way. Those are all in Si, SiGe, SiC or SiO₂, and no other material's, passivant's or step's energy was checked."], "members": [{"member": "0%: a dangling bond on Si, backed by three Si (a centre of the Pb family), with Si", "note": "In HSE06 and r²SCAN the H that is given off ends bonded to Si99, and not as a free atom.", "HSE06": 1.19, "HISS": 1.31, "LC-ωPBE": 1.37, "r²SCAN": 0.97, "r²SCAN+rVV10": 0.81, "RPBE": 1.33}, {"member": "25%: a dangling bond on Si, backed by three Si (a centre of the Pb family), with Si₀.₇₅Ge₀.₂₅", "note": "In HSE06 and r²SCAN the H that is given off ends bonded to Si99, and not as a free atom.", "HSE06": 1.17, "HISS": 1.29, "LC-ωPBE": 1.36, "r²SCAN": 0.95, "r²SCAN+rVV10": 0.8, "RPBE": 1.32}], "agreement": {"margin": 0.05, "all methods": {"on_each_member's_sign": {"agree": 2, "disagree": 0}, "on_each_pair's_order": {"agree": 0, "disagree": 0, "too_close_to_tell": 1}}, "HISS against HSE06": {"on_each_member's_sign": {"agree": 2, "disagree": 0}, "on_each_pair's_order": {"agree": 0, "disagree": 0, "too_close_to_tell": 1}, "mean_difference": 0.12, "mean_absolute_difference_as_percent_of_the_mean_size": 10.2, "mean_absolute_difference_in_changes_between_members_as_percent_of_their_mean_size": null}, "LC-ωPBE against HSE06": {"on_each_member's_sign": {"agree": 2, "disagree": 0}, "on_each_pair's_order": {"agree": 0, "disagree": 0, "too_close_to_tell": 1}, "mean_difference": 0.185, "mean_absolute_difference_as_percent_of_the_mean_size": 15.7, "mean_absolute_difference_in_changes_between_members_as_percent_of_their_mean_size": null}, "r²SCAN against HSE06": {"on_each_member's_sign": {"agree": 2, "disagree": 0}, "on_each_pair's_order": {"agree": 0, "disagree": 0, "too_close_to_tell": 1}, "mean_difference": -0.22, "mean_absolute_difference_as_percent_of_the_mean_size": 18.6, "mean_absolute_difference_in_changes_between_members_as_percent_of_their_mean_size": null}, "r²SCAN+rVV10 against HSE06": {"on_each_member's_sign": {"agree": 2, "disagree": 0}, "on_each_pair's_order": {"agree": 0, "disagree": 0, "too_close_to_tell": 1}, "mean_difference": -0.375, "mean_absolute_difference_as_percent_of_the_mean_size": 31.8, "mean_absolute_difference_in_changes_between_members_as_percent_of_their_mean_size": null}, "RPBE against HSE06": {"on_each_member's_sign": {"agree": 2, "disagree": 0}, "on_each_pair's_order": {"agree": 0, "disagree": 0, "too_close_to_tell": 1}, "mean_difference": 0.145, "mean_absolute_difference_as_percent_of_the_mean_size": 12.3, "mean_absolute_difference_in_changes_between_members_as_percent_of_their_mean_size": null}}}, {"quantity": "the reaction energy between the separated reactants and products, in eV", "methods_and_checks": ["Plane-wave PAW DFT, with waves that fade out about a cutoff of 510 eV and end at 561, the one k-point (¼, ¼, ¼) and 0.01 eV of Gaussian smearing. A learned potential proposed each route, and r²SCAN and HSE06 each relaxed its ends and its elastic band, unless a member's note says otherwise. The other hybrids are single points on HSE06's path, and the other functionals on r²SCAN's. Each member has its own lowest route, so the partner atoms can differ, as well as what the series changes. A route has a start and an end. Each is this route's own local minimum, with the reactants or the products side by side, and their lowest form can lie well under it. A site alone was relaxed once from the clean stack's structure, with no search for lower forms. Against 10 measured activation energies of H₂'s reaction with dangling bonds and of the H's loss, with zero-point terms, HSE06 was 0.35 eV off on average (16% of their size). That missed our marks, but beat predicting no change between like cases. The others' mean misses were: HISS 0.36 eV (17%), r²SCAN 0.39 eV (18%). At the Si and Ge of a channel, its barriers counted from H₂ in the gas were on average 0.33 eV too low (21%), and its energies to free an H atom 0.48 eV too high (18%). Some of the measured barriers count from H₂ dissolved in the oxide, which could move that first error by 0.1 eV (6%) either way. Those are all in Si, SiGe, SiC or SiO₂, and no other material's, passivant's or step's energy was checked."], "members": [{"member": "0%: a dangling bond on Si, backed by three Si (a centre of the Pb family), with Si", "note": "In HSE06 and r²SCAN the H that is given off ends bonded to Si99, and not as a free atom.", "HSE06": 0.33, "HISS": 0.23, "LC-ωPBE": 0.18, "r²SCAN": 0.25, "r²SCAN+rVV10": 0.18, "RPBE": 0.54}, {"member": "25%: a dangling bond on Si, backed by three Si (a centre of the Pb family), with Si₀.₇₅Ge₀.₂₅", "note": "In HSE06 and r²SCAN the H that is given off ends bonded to Si99, and not as a free atom.", "HSE06": 0.33, "HISS": 0.23, "LC-ωPBE": 0.18, "r²SCAN": 0.26, "r²SCAN+rVV10": 0.18, "RPBE": 0.55}], "agreement": {"margin": 0.05, "all methods": {"on_each_member's_sign": {"agree": 2, "disagree": 0}, "on_each_pair's_order": {"agree": 0, "disagree": 0, "too_close_to_tell": 1}}, "HISS against HSE06": {"on_each_member's_sign": {"agree": 2, "disagree": 0}, "on_each_pair's_order": {"agree": 0, "disagree": 0, "too_close_to_tell": 1}, "mean_difference": -0.1, "mean_absolute_difference_as_percent_of_the_mean_size": 30.3, "mean_absolute_difference_in_changes_between_members_as_percent_of_their_mean_size": null}, "LC-ωPBE against HSE06": {"on_each_member's_sign": {"agree": 2, "disagree": 0}, "on_each_pair's_order": {"agree": 0, "disagree": 0, "too_close_to_tell": 1}, "mean_difference": -0.15, "mean_absolute_difference_as_percent_of_the_mean_size": 45.5, "mean_absolute_difference_in_changes_between_members_as_percent_of_their_mean_size": null}, "r²SCAN against HSE06": {"on_each_member's_sign": {"agree": 2, "disagree": 0}, "on_each_pair's_order": {"agree": 0, "disagree": 0, "too_close_to_tell": 1}, "mean_difference": -0.075, "mean_absolute_difference_as_percent_of_the_mean_size": 22.7, "mean_absolute_difference_in_changes_between_members_as_percent_of_their_mean_size": null}, "r²SCAN+rVV10 against HSE06": {"on_each_member's_sign": {"agree": 2, "disagree": 0}, "on_each_pair's_order": {"agree": 0, "disagree": 0, "too_close_to_tell": 1}, "mean_difference": -0.15, "mean_absolute_difference_as_percent_of_the_mean_size": 45.5, "mean_absolute_difference_in_changes_between_members_as_percent_of_their_mean_size": null}, "RPBE against HSE06": {"on_each_member's_sign": {"agree": 2, "disagree": 0}, "on_each_pair's_order": {"agree": 0, "disagree": 0, "too_close_to_tell": 1}, "mean_difference": 0.215, "mean_absolute_difference_as_percent_of_the_mean_size": 65.2, "mean_absolute_difference_in_changes_between_members_as_percent_of_their_mean_size": null}}}]}